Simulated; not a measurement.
{"formula": "AcAlPuO6", "space_group": "P312", "property": "effective masses", "method": {"name": "r²SCAN without spin–orbit coupling or phonons, as the bare bands' conductivity masses, averaged over each edge's carriers at 300 K", "program": "The DFT code and BoltzTraP2 26.3.1"}, "notes": ["A carrier's mass is the harmonic mean over directions.", "The distance to the next band is the least at one k-point, among the states within 0.1 eV of the edge.", "A density-of-states mass is that of one band with both spins which would hold as many carriers.", "The moments are held in their order, which a real crystal may have lost at 300 K. Another order, even of nearly the same energy, can halve or double a heavy mass.", "In reality an actinide's 5f bands are much changed by spin–orbit coupling and by correlation, which are left out, so the figures for any edge that is made of them are only a rough guide.", "Coordinates of k are in the reciprocal axes of the conventional cell.", "The remaining notes are on the crystal's structure and ground state.", "A partly filled 5f shell has several states in r²SCAN, and a calculation can end in one that is up to 0.1 eV per atom above the lowest, with another gap and another ranking of the magnetic orders.", "r²SCAN puts the filled 5f levels of plutonium too high and the empty ones too low, so the real gap may be much wider than r²SCAN's, as it was by 1.5 to 2 eV in our tests of three dioxides.", "The ground state's two gaps alone don't show whether spin–orbit coupling has inverted the bands.", "With spin–orbit coupling a gap in r²SCAN is usually too narrow, unless the bands are inverted, so it needn't be nearer the real one than the gap without.", "r²SCAN can choose the wrong magnetic order, or give one to a crystal that really has none."], "caution": "Some of these results are doubtful; see the notes after them.", "structure": {"cell": {"a": 5.264, "c": 5.423}, "sites": [["Al", "1a", 0, 0, 0], ["Ac", "1d", "1/3", "2/3", 0.5], ["Pu", "1e", "2/3", "1/3", 0], ["O", "6l", 0.3146, 0.0292, 0.203]], "relaxed_in": "r²SCAN", "starting_structure": "a calculated one from the Alexandria database"}, "values": {"electron_mass_mₑ": 28, "electron_masses_by_direction_mₑ": {"in the ab plane": 23, "along c": 49}, "electron_density_of_states_mass_mₑ": 14, "effective_density_of_conduction_states_at_300_K_per_cm3": 1.3e+21, "conduction_bottom_at": "near k = (0.33, 0.33, 0.04)", "distance_to_the_next_conduction_band_of_its_spin_eV": 0.01, "distance_to_the_conduction_bottom_of_the_other_spin_eV": 0.65, "hole_mass_mₑ": 5.6, "hole_masses_by_direction_mₑ": {"in the ab plane": 5.1, "along c": 7.0}, "hole_density_of_states_mass_mₑ": 5.7, "effective_density_of_valence_states_at_300_K_per_cm3": 3.4e+20, "valence_top_at": "A", "distance_to_the_next_valence_band_of_its_spin_eV": 0.56, "distance_to_the_valence_top_of_the_other_spin_eV": 0.95}, "ground_state": {"method": "r²SCAN", "program": "dft", "energy_above_hull_meV_per_atom": 86, "magnetic_order": "ferromagnetic", "kind_of_order_is_decided_in_this_method": false}, "notes_on_the_results": {"notes": ["Spin–orbit coupling, which is left out, takes much of r²SCAN's gap, so the real masses may be far from these, and even several times lighter.", "HSE06 puts the conduction bottom near k = (0.25, 0, 0), so the electrons' masses may differ from these.", "The gap of these bands, 0.79 eV, is well under HSE06's, 2.66, so their edges may be other states than the real ones, or have other shapes.", "The remaining notes are on the crystal's structure and ground state.", "The ground state's moments on plutonium are the spins alone, without the orbital moments that spin–orbit coupling brings. The real moments on plutonium, and their order, may be quite different, or they may vanish.", "The magnetic order is undecided, since the lowest states are too close to rank with confidence.", "The gap depends on the order: in r²SCAN and on the same k-points, another state, with opposed spins and no net moment, has a gap that is 0.09 eV wider."], "on_the_method": {"known_error": "We have no test on magnets or on bands as narrow as its electrons' and holes', whose masses depend strongly on the functional, and whose real carriers often hop as small polarons."}}, "run_times": {"this_property": ["r²SCAN single point with band energies, 4 runs (9 atoms, 392 k-points, spin-polarised): from 30 s (bands at 65 k-points) to 58 s (bands at 320 k-points) on 16 vCPUs (Intel Xeon), summing to 2.8 min.", "r²SCAN single point with band energies (9 atoms, 392 k-points, bands at 1 k-point, spin-polarised): 60 s on 4 vCPUs (Intel Xeon).", "BoltzTraP2, band interpolation and Boltzmann transport (9 atoms, 4 bands, 121 irreducible k-points): 5 s on 4 vCPUs (Intel Xeon).", "Together these used 49 vCPU-minutes."]}}